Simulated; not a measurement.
{"formula": "NiFeTe2", "space_group": "P-4m2", "property": "electric field gradients and quadrupole couplings", "method": {"name": "r²SCAN+rVV10", "program": "our DFT code", "known_error": "In our tests on 74 crystals, none a known magnet or with a U, 83 quadrupole couplings lay typically 10% from the measured ones, but small ones can be far off, and in four salts with nearly degenerate d orbitals Fe's Mössbauer splittings were mostly 1.6 to 3 times too large."}, "notes": ["The gradients are for atoms at rest. Vzz is the tensor's principal value of largest size. A coupling is the size of eQVzz/h, for the isotope's tabulated quadrupole moment Q (Stone, IAEA, INDC(NDS)-0833, 2021).", "Spin–orbit coupling is left out, which can move the gradients at and beside Te. In our tests it moved some heavy elements' by next to nothing, and Bi's in Bi₂Se₃ by over half.", "The gradient at Ni is less sure than the known error says. In our repeats of gradients over 0.3 × 10²¹ V/m² that passed our other checks, our DFT code's and VASP's sizes differed by over a quarter at 17 of 48 sites of Ni and 12 of 44 of Ir, against 4% of all others.", "The gradients are those of the magnetic state, whose order, uneven filling of the orbitals or slight distortion can give a site a gradient or an asymmetry that the structure's symmetry forbids. Where it makes a site's atoms differ, the largest is given. An NQR line leaves out the hyperfine field of that order, which would split it.", "The remaining notes are on the crystal's structure and ground state.", "r²SCAN+rVV10 can give a metal moments that are too large, or that the real one lacks, and can choose the wrong order."], "caution": "Some of these results are doubtful; see the notes after them.", "values": {"sites": {"Ni": {"Vzz_1e21_V_per_m2": 2.68, "asymmetry": 0.0, "Vzz_axis": "along c", "isotope": "61Ni", "quadrupole_coupling_size_MHz": 10.5, "highest_NQR_line_MHz": 5.24}, "Fe": {"Vzz_1e21_V_per_m2": -1.05, "asymmetry": 0.0}, "Te": {"Vzz_1e21_V_per_m2": 19.1, "asymmetry": 0.27}}}, "structure": {"cell": {"a": 3.8, "c": 6.243}, "sites": [["Ni", "1a", 0, 0, 0], ["Fe", "1b", 0.5, 0.5, 0], ["Te", "2g", 0, 0.5, 0.2733]], "relaxed_in": "r²SCAN+rVV10", "starting_structure": "a calculated one from the Alexandria database"}, "ground_state": {"method": "r²SCAN+rVV10", "program": "our DFT code", "energy_above_hull_meV_per_atom": 58, "magnetic_order": "antiferromagnetic"}, "notes_on_the_results": {"notes": ["By Löwdin's projections, Ni's d orbitals hold 8.93 electrons, and dxy + dx²−y² − (dxz + dyz)/2 − dz² is +0.06, with z along the axis of Vzz. These counts move charge from anions to cations, so they compare only between sites with like neighbours, and to about 0.03 electron. A positive imbalance makes Vzz more positive, but uneven p orbitals, which aren't counted, often outweigh it.", "At Fe and Te, a coarser mesh of k-points may change the gradient by up to a quarter, or by 0.04 × 10²¹ V/m² where it is small."]}, "run_times": {"this_property": ["Our DFT code, r²SCAN+rVV10 single point with electric field gradients, 2 runs (8 atoms, spin-polarised): 64 s (1,125 k-points) and 2.1 min (2,025 k-points) on 16 vCPUs (AMD EPYC).", "Our DFT code, r²SCAN+rVV10 single point (8 atoms, 1,176 k-points, spin-polarised): 78 s on 16 vCPUs (AMD EPYC).", "Together these used 72 vCPU-minutes."]}}